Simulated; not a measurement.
{"material": "amorphous Ge₃₇Sb₁₉Se₄₄", "family": "selector and phase-change alloys", "design": {"base": "Se", "second": "Sb", "second_percent": 19, "third": "Ge", "third_percent": 37, "fourth": null, "fourth_percent": 0}, "nominal_atomic_percent": {"Ge": 37.0, "Sb": 19.0, "Se": 44.0}, "method": "One cell of this glass, which learned potentials quenched from the melt and DFT then relaxed. One cell's values scatter about the glass's. The melts were cooled under a load, which was chosen to bring six trial glasses near their measured densities. So fast a quench leaves more disorder than a real glass has, and the composition may really crystallise or unmix. VASP then calculated the cells in r²SCAN+rVV10 at one k-point, without spin. A cell counts as relaxed if no force is over 0.15 eV/Å. A learned potential proposes how the ions follow a strain or a field, and directions in which it slides are pinned. That can leave one cell's modulus a fifth too high. The moduli are Voigt's averages, an upper bound. Neighbours are counted within 0.4 Å of the sum of their covalent radii but not across four-membered rings, and their means are over the atoms. The mean bond length averages each kind of bond's median. The formation energy is from the elements' crystals and molecules, whose runs had their own cutoff and k-meshes, with no correction. The electrons' responses are plain r²SCAN's. The spectrum is of independent electrons on a finer mesh, with the empty bands raised by HSE06's shift. Tauc's line is fitted where α is 100,000 to 400,000 per cm. The index is at 1550 nm, from that spectrum alone. The index leaves out the defects' absorption, below the Tauc gap or under 0.25 eV in r²SCAN. A nearly gapless cell's index can be a fifth from the others'.", "check_against_measurements": {"summary": "Against measurements on chalcogenide films and glasses, this method's mean error, and its root-mean-square error in a change, were: density 3% low and 4% (32 cases, and 1 with no value); Young's modulus 14% low and 20% (32 cases); index 7% high and 11% (18 cases); dielectric constant κ 4% high and 24% (8 cases, and 2 with no value); Tauc gap 22% low and 29% (27 cases). Over amorphous materials of all sorts, they were 1% high and 2% for 50 bond lengths, and 1% high and 13% for 53 coordination numbers. Between like materials the Tauc gap did no better than predicting no change. There were too few cases to judge dielectric constant κ. No formation energy or thermal conductivity was compared.", "properties": {"density": {"bar": "met", "least_change_taken_as_resolved": "10%"}, "Young's modulus": {"bar": "missed, with an error in a change of 20%, against a bar of 13% and 44% for predicting no change", "least_change_taken_as_resolved": "22%"}, "refractive index": {"bar": "missed, with an error in a change of 11%, against a bar of 3.5% and 22% for predicting no change", "least_change_taken_as_resolved": "13%"}, "mean bond length": {"bar": "missed, with an error in a change of 2.7% among films, against a bar of 2% and 22% for predicting no change", "least_change_taken_as_resolved": "4%"}, "mean coordination number": {"bar": "missed, with an error in a change of 13% (15% among films), against a bar of 10% and 69% for predicting no change", "least_change_taken_as_resolved": "17%"}}, "failed": {"Tauc gap, between like materials": "an error in a change of 29%, against a bar of 9% and 24% for predicting no change"}}, "atoms_in_the_cell": {"Ge": 36, "Sb": 18, "Se": 43}, "density_g_per_cm3": 4.982, "youngs_modulus_gpa": 26.994, "mean_coordination": 3.052, "mean_bond_length_angstrom": 2.558, "formation_energy_ev_per_atom": -0.075, "refractive_index": 4.02, "tauc_gap_ev": 0.63, "bulk_modulus_gpa": 21.128, "shear_modulus_gpa": 10.487, "hse06_gap_between_levels_at_gamma_ev": 0.759, "failures": ["It gave no response to a field. Its Born charges missed their sum rule by over 0.1 e an atom, as a stalled run's can, and it is left out."], "structure_from_the_learned_potential": {"cubic_cell_side_angstrom": 13.925, "positions_angstrom": {"Ge": [[9.347, 7.275, 9.837], [0.756, 1.64, 3.597], [9.033, 10.16, 1.997], [3.115, 11.799, 2.401], [4.235, 2.988, 4.489], [11.437, 12.366, 3.625], [10.864, 7.856, 3.654], [11.938, 10.33, 10.544], [5.827, 10.026, 6.978], [4.285, 0.954, 10.018], [9.467, 6.59, 13.551], [11.489, 7.852, 0.325], [7.381, 4.674, 3.82], [8.056, 11.678, 9.524], [3.297, 9.34, 4.448], [6.48, 0.763, 11.09], [8.314, 11.167, 4.28], [2.718, 1.865, 11.711], [3.824, 6.98, 7.144], [4.446, 5.673, 12.854], [8.29, 7.083, 5.753], [13.091, 2.526, 6.725], [13.659, 7.461, 13.141], [3.89, 8.834, 11.099], [7.995, 9.194, 10.757], [0.389, 8.706, 6.839], [10.6, 1.256, 8.286], [13.919, 10.798, 13.85], [1.656, 11.956, 12.135], [13.765, 13.192, 3.991], [11.269, 10.318, 0.65], [4.193, 13.237, 0.665], [8.743, 4.491, 0.788], [13.625, 13.801, 9.972], [13.195, 6.728, 9.699], [7.34, 7.504, 12.488]], "Sb": [[1.898, 3.752, 9.968], [5.289, 2.96, 8.434], [13.121, 4.317, 10.966], [8.002, 1.574, 7.497], [9.033, 1.158, 2.248], [11.042, 13.914, 10.638], [9.043, 2.144, 13.449], [3.343, 11.957, 5.088], [3.054, 13.388, 8.21], [1.12, 11.576, 9.488], [3.682, 1.986, 0.323], [0.771, 5.047, 13.278], [12.788, 3.666, 1.062], [5.535, 5.918, 9.102], [1.038, 1.542, 8.407], [6.786, 12.958, 1.437], [2.149, 5.557, 5.486], [13.585, 3.877, 4.509]], "Se": [[3.882, 9.556, 2.157], [6.481, 2.372, 4.39], [11.379, 8.285, 8.963], [3.224, 3.188, 6.66], [5.149, 8.098, 13.332], [3.11, 1.033, 3.72], [8.336, 5.932, 8.09], [0.782, 0.404, 12.131], [0.087, 6.272, 7.511], [5.898, 8.758, 9.358], [3.323, 6.432, 10.664], [7.825, 2.48, 9.991], [8.265, 9.765, 6.335], [4.057, 12.103, 12.469], [6.941, 13.198, 7.815], [10.741, 6.82, 5.717], [11.47, 3.538, 8.13], [6.516, 4.878, 1.49], [1.257, 8.035, 4.492], [6.682, 5.297, 11.74], [10.5, 11.919, 8.966], [2.656, 8.938, 7.917], [11.631, 2.307, 13.057], [10.192, 10.152, 12.253], [1.193, 8.802, 0.518], [0.41, 8.369, 11.016], [0.791, 12.294, 1.811], [12.104, 0.368, 6.556], [3.718, 5.015, 3.398], [5.182, 8.06, 5.387], [12.057, 10.025, 3.599], [7.852, 12.882, 11.686], [6.117, 2.025, 13.122], [10.873, 13.306, 1.502], [6.259, 12.4, 3.963], [0.609, 1.746, 1.239], [8.695, 7.856, 2.654], [7.121, 10.539, 0.641], [9.692, 3.918, 2.97], [9.719, 12.89, 5.148], [10.136, 5.616, 11.4], [0.803, 11.938, 5.75], [12.371, 6.699, 2.285]]}}, "structure_relaxed_by_dft": {"cubic_cell_side_angstrom": 13.983, "positions_angstrom": {"Ge": [[9.556, 7.487, 9.991], [0.651, 1.548, 3.61], [9.041, 10.231, 2.102], [3.124, 11.809, 2.381], [4.163, 2.96, 4.539], [11.471, 12.451, 3.718], [10.863, 7.837, 3.691], [12.083, 10.414, 10.553], [5.728, 10.062, 7.095], [4.289, 0.89, 10.085], [9.496, 6.686, 13.673], [11.51, 7.984, 0.371], [7.209, 4.663, 3.806], [8.041, 11.718, 9.372], [3.361, 9.35, 4.434], [6.507, 0.733, 11.091], [8.325, 11.182, 4.395], [2.67, 1.744, 11.766], [3.844, 6.947, 7.082], [4.566, 5.818, 12.794], [8.385, 7.158, 5.974], [13.09, 2.628, 6.738], [13.678, 7.448, 13.273], [3.968, 8.931, 10.836], [8.333, 9.457, 10.965], [0.425, 8.658, 6.883], [10.55, 1.292, 8.248], [0.018, 10.699, 13.804], [1.701, 11.906, 12.155], [13.835, 13.143, 3.956], [11.391, 10.44, 0.98], [4.187, 13.258, 0.644], [8.719, 4.541, 0.773], [13.668, 13.85, 9.97], [13.29, 6.74, 9.754], [7.455, 7.647, 12.488]], "Sb": [[1.844, 3.688, 10.117], [5.25, 3.007, 8.576], [13.078, 4.278, 11.02], [7.907, 1.832, 7.502], [9.031, 1.241, 2.383], [11.072, 13.964, 10.61], [9.049, 2.122, 13.569], [3.371, 11.969, 5.094], [3.072, 13.468, 8.224], [1.126, 11.623, 9.463], [3.699, 1.957, 0.281], [0.698, 5.017, 13.31], [12.846, 3.634, 1.116], [5.649, 6.023, 9.048], [1.021, 1.573, 8.409], [6.799, 13.015, 1.498], [2.089, 5.623, 5.45], [13.369, 3.706, 4.384]], "Se": [[3.972, 9.584, 2.148], [6.381, 2.26, 4.293], [11.587, 8.4, 8.965], [3.229, 3.263, 6.727], [5.2, 8.283, 13.165], [3.005, 0.984, 3.815], [8.599, 6.095, 8.287], [0.714, 0.268, 12.194], [0.205, 6.2, 7.611], [6.059, 8.826, 9.323], [3.447, 6.478, 10.524], [7.852, 2.504, 10.084], [8.23, 9.819, 6.476], [4.104, 12.141, 12.49], [7.014, 13.43, 7.719], [10.84, 6.934, 5.817], [11.43, 3.601, 8.135], [6.466, 4.899, 1.425], [1.287, 8.068, 4.467], [6.825, 5.432, 11.726], [10.603, 11.945, 8.995], [2.727, 8.986, 7.859], [11.625, 2.342, 13.18], [10.436, 9.986, 12.293], [1.28, 8.748, 0.506], [0.475, 8.296, 11.148], [0.812, 12.265, 1.766], [12.199, 0.403, 6.65], [3.671, 4.98, 3.391], [5.246, 8.101, 5.379], [12.095, 10.036, 3.51], [7.783, 12.826, 11.633], [6.077, 2.08, 13.092], [10.931, 13.52, 1.62], [6.289, 12.466, 4.049], [0.526, 1.626, 1.246], [8.67, 7.906, 2.761], [7.123, 10.603, 0.711], [9.619, 3.938, 3.011], [9.789, 12.862, 5.319], [10.304, 5.756, 11.551], [0.803, 11.862, 5.717], [12.369, 6.687, 2.313]]}}, "run_times": ["melt and quench on a learned NEP in LAMMPS, and an anneal on PET-MAD-S 1.6, 6 runs (97 to 103 atoms): 877 to 1,572 s each on 4 vCPUs (AMD EPYC, Intel Xeon).", "r²SCAN+rVV10 relaxation in VASP, 6 runs (97 to 103 atoms): 334 to 1,064 s each on 16 vCPUs (AMD EPYC, Intel Xeon).", "r²SCAN response to a field in VASP, 4 runs (97 to 103 atoms): 1,670 to 3,244 s each on 16 vCPUs (AMD EPYC, Intel Xeon).", "r²SCAN+rVV10 elastic constants in VASP, 6 runs (97 to 103 atoms): 780 to 2,370 s each on 16 vCPUs (AMD EPYC, Intel Xeon).", "HSE06 levels in VASP, 4 runs (97 to 103 atoms): 118 to 219 s each on 16 vCPUs (AMD EPYC, Intel Xeon).", "r²SCAN optical spectrum in VASP, 4 runs (97 to 103 atoms): 357 to 563 s each on 16 vCPUs (Intel Xeon).", "r²SCAN+rVV10 force constants in VASP, 3 runs (97 to 103 atoms): 620 to 695 s each on 16 vCPUs (AMD EPYC, Intel Xeon)."]}